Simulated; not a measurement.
{"material": "amorphous SiO₂/largely crystalline HfO₂ with an oxide layer of 75% Sr and 25% Mg", "family": "dipole layers between amorphous silica and largely crystalline hafnia", "design": {"dopant": "Mg", "codopant": "Sr", "share": 75}, "added_cations_1e14_per_cm2": {"Mg": 1.81, "Sr": 5.44}, "method": "Learned potentials made this structure. NEP89 quenched the two films, and PET-MAD relaxed them, and then, with every mass set to 25 u, melted the middle of the stack at 5000 K, held it at 3200 K for 4.5 ps, cooled it to 1400 K in 9 ps and then to 100 K, and relaxed it. r²SCAN at 500 eV (PAW, Γ point, dipole correction) then relaxed it for up to 12 steps, towards 0.12 eV/Å. Atoms tagged 0 stayed where the potentials put them, and those tagged 2 moved as one body. The undoped stacks' and crystalline oxides' values were calculated beforehand in the DFT code, with the same PAW files. A threshold shift is the vacuum step of a blank, which is the same stack with a layer of HfO₂, less this stack's.", "check_against_measurements": "This method missed its check: for six elements, differences between mean shifts were 0.32 V off, where 0.25 was allowed and predicting no change gives 0.44. That supports a large change's direction, and not its size. The other quantities are unchecked. Measured with Sr alone, in other stacks: the most negative of five caps of unknown dose (Kirsch et al., Applied Physics Letters, 2008), whose shifts were 0.25 to 0.6 V in size (Sivasubramani et al., VLSI Symposium 2007).", "limits": "There is no silicon channel, gate metal or fixed charge, and the layer was put at the interface by hand. The potentials have no explicit long-range electrostatics. PET-MAD's energies favour large dipoles more than r²SCAN's do, so it probably exaggerates differences between layers. The slab's free faces can set its gap. The melt's height is fixed by an assumed volume for each oxide, which the added thickness mostly repeats.", "note": "This is one small glass. Its step scatters from glass to glass by 0.6 to 1.2 V, depending on the layer, so only the mean of many is a prediction. A state's shares are as the DFT code divides it among the atoms, and another division would give other shares.", "zero_of_the_shifts": "The blank only adds HfO₂ to HfO₂, which should shift nothing, yet its vacuum step lies 0.26 ± 0.05 V from that of the stack with no layer, for an unknown cause. So the zero of these shifts is unsure by about that much, and those from the blank were mostly more negative than the measured ones.", "threshold_shift_of_all_cells_V": {"mean": -1.016, "standard_error": 0.078, "cells": 127, "mean_from_the_stack_with_no_layer": -0.744}, "r2SCAN": {"vacuum_step_hafnia_less_silica_eV": -1.461, "slab_gap_eV": 3.193, "highest_filled_state_shares": {"Si": 0.03, "O": 0.96, "Hf": 0.0, "Sr": 0.01, "Mg": 0.01}, "lowest_empty_state_shares": {"Si": 0.0, "O": 0.46, "Hf": 0.5, "Sr": 0.03, "Mg": 0.0}, "threshold_shift_V": -0.14, "largest_force_left_eV_per_angstrom": 0.038, "dopants": {"Mg": {"effective_coordination_number": 3.99, "oxygen_bond_angstrom": 1.969, "share_of_its_oxygens_on_Si": 0.75, "share_of_its_oxygens_on_Hf": 0.38}, "Sr": {"effective_coordination_number": 5.61, "oxygen_bond_angstrom": 2.555, "share_of_its_oxygens_on_Si": 0.55, "share_of_its_oxygens_on_Hf": 0.66}}, "Si_O_Si_bridges": 40, "oxygens_on_one_Si": 16, "O_O_bonds": 0}, "structure_from_the_learned_potentials": {"cell_angstrom": [10.5, 10.5, 29.0], "elements": "Si Si Si Si O Si O O O O O O O O Si O Si O O O O Si Si O Si O Si Si O Si O Si O O Si O O Si Si O Si O O O Si O Si O O O O O O O O Si O O O Si O O O O O O Si O O O Si O O O O Hf Hf Hf O O Hf O Hf O Hf O O Hf O O Hf Hf O O Hf Hf O O Hf Hf O O O O Hf O O Hf O Hf O O Hf O O O O O O O Hf O O O O Hf Hf O O O O O Hf Hf O O O O O O O O Hf Hf O O Sr Sr O O O Sr O Sr O Sr O Mg Sr Mg", "tags": "1011010101001010100110011001000000101001000111001101111100101101010111101222222221111221111221211111112211122121212122121112112122111222121222221111111111111111", "positions_angstrom": [[0.774, 10.366, 12.598], [0.029, 0.477, 6.37], [5.272, 0.259, 11.942], [1.328, 1.001, 9.994], [0.359, 4.674, 5.731], [10.073, 3.447, 10.811], [9.82, 3.483, 7.753], [6.949, 0.454, 11.86], [0.684, 6.24, 7.94], [2.172, 2.28, 13.87], [0.181, 1.954, 5.718], [3.672, 9.9, 8.022], [8.593, 9.925, 10.053], [10.15, 7.222, 5.742], [4.714, 3.728, 9.708], [7.643, 7.976, 5.82], [10.379, 5.993, 9.309], [6.54, 6.491, 7.618], [8.519, 3.264, 5.45], [4.63, 10.299, 10.516], [2.743, 8.432, 10.193], [5.299, 6.483, 8.63], [2.772, 0.63, 7.421], [5.491, 4.284, 16.052], [8.317, 9.975, 11.668], [7.267, 3.893, 7.672], [9.726, 9.904, 8.891], [9.197, 5.232, 16.578], [4.418, 3.445, 8.121], [9.18, 8.419, 6.246], [9.658, 9.838, 5.571], [4.358, 3.107, 6.551], [4.987, 6.878, 5.539], [2.139, 1.494, 8.649], [6.881, 3.706, 15.393], [1.559, 10.446, 6.578], [1.024, 8.776, 12.236], [0.732, 6.16, 6.31], [6.57, 6.749, 6.03], [5.157, 8.002, 9.283], [3.713, 6.039, 6.202], [9.44, 8.628, 7.865], [3.912, 6.239, 7.806], [5.806, 2.782, 10.342], [4.028, 9.161, 9.473], [2.132, 6.537, 12.002], [8.556, 4.02, 8.627], [9.779, 0.637, 7.815], [5.039, 9.547, 13.01], [6.34, 7.418, 14.71], [2.232, 6.563, 5.809], [0.251, 2.124, 10.247], [5.379, 5.35, 9.772], [7.974, 8.595, 12.405], [8.576, 3.318, 10.071], [3.764, 2.508, 13.792], [7.074, 5.351, 5.379], [8.817, 5.601, 8.95], [9.747, 3.532, 12.348], [9.993, 3.36, 6.142], [0.37, 4.729, 10.211], [1.792, 0.654, 11.552], [3.708, 4.437, 5.854], [0.661, 10.041, 9.612], [3.584, 1.677, 6.462], [9.943, 5.67, 15.251], [7.146, 3.866, 6.048], [3.363, 3.9, 10.542], [0.23, 7.302, 10.211], [9.665, 0.158, 12.361], [1.549, 7.716, 11.078], [5.812, 2.971, 5.817], [0.601, 5.166, 20.006], [0.799, 6.64, 23.568], [7.803, 6.64, 23.561], [4.302, 0.021, 22.09], [6.052, 2.686, 23.191], [7.802, 0.023, 22.092], [6.052, 4.156, 21.798], [9.554, 6.684, 21.605], [9.551, 2.685, 23.198], [6.899, 4.581, 14.041], [1.517, 1.376, 15.721], [4.124, 1.965, 15.337], [8.835, 1.381, 16.157], [6.053, 6.684, 21.605], [9.553, 4.156, 21.807], [3.1, 7.04, 17.194], [6.008, 10.071, 17.858], [4.214, 7.908, 18.661], [5.19, 5.799, 14.436], [7.802, 5.271, 22.088], [7.798, 3.833, 23.618], [0.631, 2.648, 19.249], [0.802, 5.273, 22.093], [4.082, 3.183, 17.092], [0.038, 0.397, 17.063], [4.186, 0.342, 19.897], [1.643, 4.413, 18.34], [2.333, 1.502, 19.53], [8.224, 10.174, 15.542], [10.337, 2.273, 15.22], [2.549, 1.436, 21.608], [2.551, 9.409, 21.807], [9.694, 10.448, 18.907], [0.878, 0.05, 19.938], [8.45, 1.53, 18.163], [0.8, 0.023, 22.094], [6.054, 1.433, 21.608], [4.123, 9.826, 18.082], [2.548, 6.687, 21.61], [10.034, 4.536, 17.836], [4.302, 5.272, 22.089], [7.576, 2.895, 20.096], [4.304, 6.638, 23.564], [3.519, 5.147, 17.688], [9.551, 9.408, 21.802], [4.303, 3.831, 23.616], [2.8, 0.924, 17.602], [6.053, 9.405, 21.801], [6.561, 1.385, 19.372], [7.805, 10.359, 19.988], [8.352, 5.43, 19.806], [0.801, 1.39, 23.569], [5.528, 2.245, 17.956], [9.869, 6.601, 19.046], [2.552, 2.685, 23.194], [3.391, 8.974, 16.363], [7.8, 9.082, 23.618], [0.799, 9.083, 23.619], [1.266, 6.568, 17.901], [8.105, 4.029, 16.407], [9.32, 3.574, 19.688], [2.551, 7.935, 23.195], [4.302, 9.08, 23.618], [0.802, 3.833, 23.621], [4.704, 1.579, 12.762], [7.802, 1.39, 23.567], [9.408, 8.505, 18.96], [4.301, 1.389, 23.563], [2.552, 4.158, 21.805], [9.551, 1.436, 21.611], [6.052, 7.934, 23.191], [9.551, 7.934, 23.191], [3.175, 3.239, 19.103], [8.673, 6.594, 17.31], [0.85, 4.308, 13.879], [8.722, 7.934, 14.908], [1.24, 10.387, 14.163], [4.047, 4.088, 13.514], [1.959, 3.261, 16.623], [7.208, 3.009, 12.13], [4.877, 6.556, 12.643], [2.969, 8.362, 13.859], [7.089, 2.127, 15.132], [5.863, 10.444, 15.286], [3.459, 6.457, 15.292], [3.659, 5.328, 11.731], [6.688, 8.054, 19.456], [6.188, 7.959, 12.781]]}, "structure_after_r2SCAN": {"cell_angstrom": [10.5, 10.5, 29.0], "elements": "Si Si Si Si O Si O O O O O O O O Si O Si O O O O Si Si O Si O Si Si O Si O Si O O Si O O Si Si O Si O O O Si O Si O O O O O O O O Si O O O Si O O O O O O Si O O O Si O O O O Hf Hf Hf O O Hf O Hf O Hf O O Hf O O Hf Hf O O Hf Hf O O Hf Hf O O O O Hf O O Hf O Hf O O Hf O O O O O O O Hf O O O O Hf Hf O O O O O Hf Hf O O O O O O O O Hf Hf O O Sr Sr O O O Sr O Sr O Sr O Mg Sr Mg", "tags": "1011010101001010100110011001000000101001000111001101111100101101010111101222222221111221111221211111112211122121212122121112112122111222121222221111111111111111", "positions_angstrom": [[0.924, 10.373, 12.537], [0.029, 0.477, 6.37], [5.433, 0.325, 11.794], [1.342, 0.981, 9.97], [0.359, 4.674, 5.731], [10.093, 3.423, 10.791], [9.82, 3.483, 7.753], [7.109, 0.528, 11.825], [0.684, 6.24, 7.94], [2.436, 2.411, 13.671], [0.181, 1.954, 5.718], [3.672, 9.9, 8.022], [8.605, 9.959, 10.032], [10.15, 7.222, 5.742], [4.731, 3.678, 9.698], [7.643, 7.976, 5.82], [10.389, 5.982, 9.308], [6.54, 6.491, 7.618], [8.519, 3.264, 5.45], [4.756, 10.338, 10.401], [2.802, 8.463, 10.2], [5.299, 6.483, 8.63], [2.772, 0.63, 7.421], [5.82, 4.405, 15.856], [8.461, 10.049, 11.648], [7.267, 3.893, 7.672], [9.726, 9.904, 8.891], [9.525, 5.363, 16.36], [4.418, 3.445, 8.121], [9.18, 8.419, 6.246], [9.658, 9.838, 5.571], [4.358, 3.107, 6.551], [4.987, 6.878, 5.539], [2.139, 1.494, 8.649], [7.22, 3.873, 15.188], [1.559, 10.446, 6.578], [1.104, 8.76, 12.223], [0.732, 6.16, 6.31], [6.57, 6.749, 6.03], [5.184, 7.998, 9.27], [3.713, 6.039, 6.202], [9.44, 8.628, 7.865], [3.912, 6.239, 7.806], [5.869, 2.744, 10.254], [4.077, 9.176, 9.45], [2.244, 6.513, 11.934], [8.556, 4.02, 8.627], [9.779, 0.637, 7.815], [5.206, 9.614, 12.857], [6.527, 7.549, 14.58], [2.232, 6.563, 5.809], [0.253, 2.082, 10.257], [5.345, 5.348, 9.784], [8.153, 8.653, 12.352], [8.598, 3.303, 10.058], [4.023, 2.617, 13.604], [7.074, 5.351, 5.379], [8.817, 5.601, 8.95], [9.793, 3.537, 12.327], [9.993, 3.36, 6.142], [0.39, 4.703, 10.18], [1.924, 0.627, 11.465], [3.708, 4.437, 5.854], [0.671, 10.02, 9.597], [3.584, 1.677, 6.462], [10.228, 5.795, 15.009], [7.146, 3.866, 6.048], [3.421, 3.846, 10.589], [0.272, 7.279, 10.224], [9.826, 0.207, 12.306], [1.613, 7.703, 11.056], [5.812, 2.971, 5.817], [1.0, 5.277, 19.733], [1.22, 6.732, 23.267], [8.224, 6.731, 23.26], [4.723, 0.113, 21.789], [6.472, 2.777, 22.89], [8.223, 0.114, 21.791], [6.473, 4.248, 21.497], [9.975, 6.776, 21.304], [9.972, 2.777, 22.896], [7.231, 4.799, 13.871], [1.824, 1.501, 15.528], [4.425, 2.066, 15.122], [9.151, 1.486, 15.887], [6.474, 6.775, 21.304], [9.973, 4.248, 21.506], [3.425, 7.164, 16.986], [6.394, 10.148, 17.553], [4.611, 8.029, 18.406], [5.435, 5.907, 14.266], [8.223, 5.362, 21.787], [8.219, 3.925, 23.317], [1.01, 2.747, 18.974], [1.223, 5.364, 21.792], [4.433, 3.279, 16.872], [0.381, 0.493, 16.812], [4.608, 0.455, 19.609], [2.016, 4.533, 18.072], [2.716, 1.608, 19.253], [8.542, 10.291, 15.251], [10.658, 2.423, 15.037], [2.969, 1.528, 21.307], [2.972, 9.501, 21.506], [10.078, 10.564, 18.649], [1.286, 0.143, 19.647], [8.809, 1.634, 17.887], [1.221, 0.115, 21.793], [6.474, 1.525, 21.307], [4.513, 9.93, 17.812], [2.969, 6.779, 21.309], [10.403, 4.671, 17.579], [4.723, 5.363, 21.788], [7.967, 2.978, 19.825], [4.724, 6.73, 23.262], [3.875, 5.28, 17.475], [9.972, 9.499, 21.501], [4.724, 3.922, 23.315], [3.172, 1.041, 17.343], [6.474, 9.497, 21.5], [6.945, 1.476, 19.092], [8.19, 10.441, 19.689], [8.729, 5.515, 19.552], [1.222, 1.482, 23.267], [5.902, 2.319, 17.674], [10.26, 6.715, 18.82], [2.972, 2.776, 22.893], [3.704, 9.078, 16.132], [8.221, 9.173, 23.317], [1.22, 9.174, 23.318], [1.596, 6.708, 17.652], [8.422, 4.171, 16.229], [9.693, 3.667, 19.4], [2.971, 8.027, 22.894], [4.723, 9.172, 23.316], [1.223, 3.925, 23.32], [4.898, 1.643, 12.594], [8.223, 1.482, 23.266], [9.833, 8.623, 18.701], [4.722, 1.48, 23.262], [2.973, 4.249, 21.504], [9.972, 1.528, 21.31], [6.473, 8.025, 22.89], [9.972, 8.026, 22.89], [3.551, 3.349, 18.843], [8.998, 6.717, 17.104], [1.093, 4.442, 13.583], [8.949, 7.998, 14.708], [1.479, 10.461, 14.056], [4.416, 4.166, 13.325], [2.317, 3.387, 16.39], [7.238, 3.098, 12.084], [5.053, 6.67, 12.487], [3.205, 8.439, 13.703], [7.424, 2.299, 14.866], [6.18, 10.58, 15.011], [3.695, 6.53, 15.099], [3.87, 5.422, 11.564], [7.099, 8.11, 19.09], [6.365, 8.047, 12.636]]}, "run_times": ["melt and quench of 2 cells with the learned potential PET-MAD, 64 runs (160 atoms): 2,063 to 6,401 s each on 4 vCPUs (AMD EPYC, Intel Xeon).", "r²SCAN relaxation, 127 runs (160 atoms): 87 to 799 s each on 16 vCPUs (AMD EPYC, Intel Xeon).", "HSE06 single point, 4 runs (160 atoms): 402 to 529 s each on 16 vCPUs (AMD EPYC)."]}